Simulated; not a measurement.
{"formula": "La8Co3Pt", "space_group": "P1", "property": "altermagnetism and spin splitting", "method": {"name": "r²SCAN", "program": "dft", "known_error": "Its classing of a given order agreed with a second analysis for all 137 antiferromagnets in our tests, so it is as sure as the calculated order and structure."}, "notes": ["The values leave out spin–orbit coupling.", "The remaining notes are on the crystal's structure and ground state.", "r²SCAN puts the magnetic metals Cr, Fe and Co too low in energy beside many of their compounds, so one that has been made can seem unstable, most of all where that element is among its competing phases."], "caution": "The crystal's structure or ground state is in some doubt; see the notes after the results.", "structure": {"cell": {"a": 6.514, "b": 7.158, "c": 8.041, "alpha": 70.18, "beta": 77.91, "gamma": 79.39}, "sites": [["La", "1a", 0, 0, 0], ["La", "1a", 0.0213, 0.8468, 0.4805], ["La", "1a", 0.097, 0.3185, 0.5008], ["La", "1a", 0.4427, 0.1901, 0.1652], ["La", "1a", 0.4535, 0.6948, 0.7644], ["La", "1a", 0.5836, 0.1432, 0.7219], ["La", "1a", 0.6093, 0.6594, 0.3258], ["La", "1a", 0.9318, 0.4913, 0.0087], ["Co", "1a", 0.4707, -0.0019, 0.492], ["Co", "1a", 0.5747, 0.8228, 1.0178], ["Co", "1a", 0.8157, 0.1236, 0.3289], ["Pt", "1a", 0.2276, 0.6363, 0.1713]], "relaxed_in": "r²SCAN", "starting_structure": "a calculated one from the Alexandria database"}, "values": {"is_altermagnet": false, "largest_spin_moment_within_a_sphere_μB": 0.25}, "ground_state": {"method": "r²SCAN", "program": "dft", "energy_above_hull_meV_per_atom": 88, "magnetic_order": "antiferromagnetic", "kind_of_order_is_decided_in_this_method": false}, "notes_on_the_results": {"notes": ["In the calculated order, spins are parallel out to 2.51 Å, and opposed in all of the Co1–Co3 pairs at 4.57 Å and in all of the Co1–Co1 pairs at 6.51 Å. An element's sites are numbered as they come in the structure. The real crystal's pattern can be another.", "It isn't an altermagnet, since a translation takes one spin's atoms to the other's, which makes the two spins' bands the same at every k-point. None of the orders that were searched is one.", "The remaining notes are on the crystal's structure and ground state.", "The magnetic order is undecided, since the lowest states are too close to rank with confidence. DFT often gives a metal weak moments that the real one lacks, so this one's may not be real."]}}